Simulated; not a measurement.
{"property": "capture of carriers at a defect's level", "host": "Hf₀.₅Zr₀.₅O₂ in hafnia's polar orthorhombic form, with Hf and Zr in alternate (001) planes", "formula": "HfZrO4", "space_group": "Pc", "defect": "an interstitial O", "symbol": "O_i", "level": "(-1/-2)", "series": ["Capture at the levels of O_i in Hf₀.₅Zr₀.₅O₂ in hafnia's polar orthorhombic form, with Hf and Zr in alternate (001) planes", "Capture at the (-1/-2) level of O_i in Hf₀.₅Zr₀.₅O₂ in hafnia's polar orthorhombic form, with Hf and Zr in alternate (001) planes, alone and with a neighbouring defect", "Capture at the (-1/-2) level of interstitials in Hf₀.₅Zr₀.₅O₂ in hafnia's polar orthorhombic form, with Hf and Zr in alternate (001) planes", "Capture at the (-1/-2) level of interstitial O, in several hosts"], "method": "Every value is calculated by DFT, and not measured, in our plane-wave PAW DFT code. Each is under its method's name: the screened hybrid HSE06; DD-r²SCAN, which is r²SCAN with a share of 1/ε∞ = 0.205 of unscreened exact exchange; the middle-range hybrid HISS; or plain r²SCAN, whose gap is too narrow. The cell has 144 sites, on r²SCAN's lattice, with one mean-value k-point and smooth cutoffs centred on 510 eV (HSE06 and HISS) and 540 eV (DD-r²SCAN and r²SCAN). Each charge's start came from a search of many sites, shapes and spins in r²SCAN and HSE06, on an earlier build. HSE06 relaxed those starts. To find two states that a downhill path joins, one charge's structure is then given the other charge and relaxed. Each method relaxed both states at those spins, and followed each along the line through the minima, with closed shells kept unpolarised. Lower electronic states were searched for at both minima's structures, and not at the other points. The points take a looser SCF tolerance than the default, which moved a test's energy by under 0.2 meV. Where the carrier leaves its orbital on the defect, the difference of the two curves is extended as a straight line. Levels have Kumagai and Oba's correction (Phys. Rev. B 89, 195205), and count from that method's own band edges. The ions beyond the cell are added, as a second vibration that a point charge displaces, to the relaxation energies, Huang–Rhys factors, light, barriers and cross-sections. Cross-sections follow Alkauskas, Yan and Van de Walle (Phys. Rev. B 90, 075202), on each method's anharmonic curves. All take HSE06's electron–phonon coupling with the bands within 26 meV of the edge, uncorrected for the cell's charge, and a point charge's Sommerfeld factor at HSE06's harmonic mean mass. That analysis is by our own code. There is no spin–orbit coupling, dispersion term, vibrational entropy or narrowing of the gap by vibrations.", "lab_check": {"result": "This kind missed most of the marks that were set before it was compared with measurements. Only its levels passed. The figures are HSE06's, mostly for Si, Ge and GaN, and no gate oxide or silicon nitride was checked.", "levels": "Passed in HSE06 and DD-r²SCAN, and missed in the other two. 55 of 57 were found, and missed by 0.13 eV on average (10% of the gap), and by up to 0.67. DD-r²SCAN's missed by 0.13, HISS's by 0.18 and r²SCAN's by 0.28. Differences within a host missed by 0.14 eV, which is 90% of their mean size, though those over 0.2 eV had the right sign in 93% of pairs. The only three in oxides (Ga₂O₃ and ZnO) were all about 0.4 eV too shallow (34 to 71% of their depth). HSE06's gaps of GaN and AlN are 8% too narrow, and the other hybrids' 5 to 16% too wide. Oxides' gaps may be further off.", "relaxation_energies": "Missed. 20 were too large by 0.17 eV on average (53% of the measured mean), as an offset and not a factor, and the other hybrids' were larger still. In GaN about 0.07 eV of that comes from how the measured ones are defined. Changes within a host were good to 28%, and those over 0.1 eV had the right sign in 96% of pairs. Ten phonon energies were 37% too low, largely as they leave out the ions beyond the cell.", "light": "Missed. All 16 energies were too low, by 0.45 eV on average (17%; DD-r²SCAN's missed by 12% and HISS's by 11%) and by up to 1.3 in ZnO, though changes over 0.2 eV within a host all had the right sign. Ten widths in GaN were within 11% on average, but their order was unreliable.", "cross_sections": "Missed badly. 30 of 44 got a value. The 16 that release under three times their relaxation energy were off by a median factor of 10, and by up to 10⁵. The other 14 were off by a median factor of about 6,000, and by up to 10¹⁰ or more, nearly all too low, as were all 7 at attractive centres.", "barriers": "Missed. The cross-sections' own had a value for only 11, which missed by 0.02 eV on average, or as much as their size. Of the 16 classical barriers on the curves, 8 were under 0.1 eV, and the rest were 0.12 to 2.3 eV. So a high barrier or a small cross-section here doesn't show that the real capture is slow."}, "known_error": "A random sample, of 69 levels of 25 defects, was repeated in HSE06 in a cell about twice as large, at one k-point. In gaps over 2 eV the levels moved by 0.3% of the gap on average, the relaxation energies by 1.5% of their mean and the barriers by 5% of theirs. In narrower gaps those were 1.3%, 7% and 27%, the last mostly in a few cases. Cross-sections typically moved under twofold, but at worst by over 10⁵ (in Ge). By the later, fuller set of those repeats, about one in nine distances between the minima, and one in seven Huang–Rhys factors, moved by 10% or more. Searching 26 crossings in all coordinates changed their barriers by about 20% of their mean, and lowered 5 by over 0.1 eV. In a small cell, VASP's HSE06 repeated 172 sums of the two relaxation energies to 0.3% of their mean in the wider gaps, and to 0.5% in the narrower. In one more it ended in another electronic state, and was 55% higher. A barrier that rests on an extended curve is rough. Searching 61 defects again, with three times the random moves, found a lower state at 7 of their 183 stable charges (4%).", "definitions": "Q is the mass-weighted distance along the straight line from the higher charge's minimum (x = 0) to the lower's (x = 1). A charge's relaxation energy is its energy at the other's structure above its own minimum. Its phonon energy is from the cell's curvature along Q about that minimum, and its Huang–Rhys factor counts the phonons in its relaxation. A barrier on the curves is the least classical energy at which the two states meet, with the carrier at its band's edge. Tunnelling or a crossing off the line can make a real activation energy far lower, and a repulsive centre's field adds to it. Marcus's is (released − λ)²/4λ, for the mean relaxation energy λ, where the two are within twofold. A capture is inverted if it releases more than the final charge's relaxation energy. Light's energies are vertical ones, between the level and that band's edge. They're given where they lie in the gap and both charges keep the carrier on the defect, and don't show that it glows. A width is at half height, for a Gaussian. It takes one vibration along the line for all those in the cell, and so is narrower than they would give wherever soft and stiff ones both take part. A cross-section is for direct capture by many phonons alone, into one final structure, and is the coefficient over √(3kT/m), with the density-of-states mass. It leaves out capture through excited or hydrogen-like states, other vibrations, Auger capture and light, so a real one can be far larger. The carrier is taken to be in its band, though many oxides trap holes by themselves. A host's atom between the sites, with an empty site beside it, has sometimes just swung aside by about 1 Å, with its bonds whole. A small v is a vacancy.", "notes_with_values_in_HSE06_unless_they_name_another_method": ["In this host HSE06 traps a hole with no defect, about 0.35 eV from its band's edge. So a defect binds one only by as much as its level is deeper than that."], "band_gap_eV": {"HSE06": 5.62, "DD-r²SCAN": 6.33, "HISS": 6.49, "r²SCAN": 4.47}, "level_above_valence_band_eV": {"HSE06": 1.75, "DD-r²SCAN": 2.12, "HISS": 2.23, "r²SCAN": 1.07}, "distance_between_the_minima_u½Å": {"HSE06": 3.4, "DD-r²SCAN": 3.34, "HISS": 3.42, "r²SCAN": 3.31}, "longest_move_of_an_atom_Å": {"HSE06": 0.31, "DD-r²SCAN": 0.3, "HISS": 0.3, "r²SCAN": 0.3}, "part_of_each_relaxation_energy_from_ions_beyond_the_cell_eV": 0.29, "states": [{"charge": -1, "net_spin_μB": 1, "structure_in_HSE06": "One O lies between the sites, with 4 O at 2.00 to 2.53 Å, 2 Zr at 2.07 to 2.09 Å and 1 Hf at 2.34 Å. Of the host's other atoms, these have drawn together: O–Hf from 3.28 to 2.44 Å. Of the host's other atoms, these have drawn apart: Zr–O from 2.16 to 2.88 Å.", "relaxation_is_a_rough_one_from_an_extended_curve_in": "r²SCAN", "relaxation_energy_eV": {"HSE06": 1.46, "DD-r²SCAN": 1.52, "HISS": 1.68, "r²SCAN": 1.18}, "phonon_energy_meV": {"HSE06": 30, "DD-r²SCAN": 31, "HISS": 32, "r²SCAN": 28}, "Huang_Rhys_factor": {"HSE06": 43.0, "DD-r²SCAN": 43.0, "HISS": 47.0, "r²SCAN": 36.0}}, {"charge": -2, "net_spin_μB": 0, "structure_in_HSE06": "One O lies between the sites, with 3 Zr at 2.08 to 2.87 Å, 1 Hf at 2.10 Å and 5 O at 2.30 to 2.55 Å. Of the host's other atoms, these have drawn together: O–Hf from 3.28 to 2.20 Å.", "relaxation_energy_eV": {"HSE06": 1.85, "DD-r²SCAN": 1.89, "HISS": 2.02, "r²SCAN": 1.61}, "phonon_energy_meV": {"HSE06": 36, "DD-r²SCAN": 36, "HISS": 37, "r²SCAN": 34}, "Huang_Rhys_factor": {"HSE06": 47.0, "DD-r²SCAN": 48.0, "HISS": 50.0, "r²SCAN": 42.0}}], "electron_capture": {"reaction": "O_i(-1) + e⁻ → O_i(-2)", "centre": "repulsive", "energy_released_eV": {"HSE06": 3.87, "DD-r²SCAN": 4.21, "HISS": 4.26, "r²SCAN": 3.4}, "Marcus's_barrier_eV": {"HSE06": 0.74, "DD-r²SCAN": 0.92, "HISS": 0.78, "r²SCAN": 0.72}, "emitted_light_eV": {"HSE06": 2.02, "DD-r²SCAN": 2.32, "HISS": 2.24, "r²SCAN": 1.79}, "its_width_at_0_K_eV": {"HSE06": 0.65, "DD-r²SCAN": 0.67, "HISS": 0.69, "r²SCAN": 0.6}, "absorbed_light_that_frees_the_carrier_eV": {"HSE06": 5.33, "DD-r²SCAN": 5.73, "HISS": 5.94}, "direct_multiphonon_cross_section_at_300_K_cm²": {"HSE06": 2.7e-23, "DD-r²SCAN": "under 1e-24", "HISS": 5.6e-24, "r²SCAN": 1.2e-22}, "in_HSE06": {"coupling_eV_per_u½Å": 0.009, "coupling_taken_at": "O_i(-2)", "Sommerfeld_factor_at_300_K": 0.015, "coefficient_at_300_K_cm³_per_s": 2.4e-16, "cross_section_cm²": {"150 K": "under 1e-24", "450 K": 9.8e-22}, "its_activation_energy_near_300_K_eV": 0.22}}, "hole_capture": {"reaction": "O_i(-2) + h⁺ → O_i(-1)", "centre": "attractive", "energy_released_eV": {"HSE06": 1.75, "DD-r²SCAN": 2.12, "HISS": 2.23, "r²SCAN": 1.07}, "barrier_rests_on_an_extended_curve_in": "HSE06, DD-r²SCAN, HISS and r²SCAN", "barrier_on_the_curves_eV": {"HSE06": 0.02, "DD-r²SCAN": 0.09, "HISS": 0.06, "r²SCAN": 0.0}, "Marcus's_barrier_eV": {"HSE06": 0.0, "DD-r²SCAN": 0.02, "HISS": 0.02, "r²SCAN": 0.02}, "emitted_light_eV": {"HSE06": 0.29, "DD-r²SCAN": 0.6, "HISS": 0.55}, "absorbed_light_that_frees_the_carrier_eV": {"HSE06": 3.6, "DD-r²SCAN": 4.01, "HISS": 4.26, "r²SCAN": 2.68}, "doubts_on_the_cross_section": "With the coupling at O_i(-2) instead, HSE06 gives 3.7e-15 cm². A value over 1.7e-14 cm² passes what s-wave scattering allows at 300 K, so it only shows that the capture is very fast.", "direct_multiphonon_cross_section_at_300_K_cm²": {"HSE06": 7.3e-14, "DD-r²SCAN": 1.3e-14, "HISS": 2.4e-14, "r²SCAN": 1.1e-13}, "its_range_among_the_hybrids_in_decades": 0.7, "in_HSE06": {"coupling_eV_per_u½Å": 0.014, "coupling_taken_at": "O_i(-1)", "Sommerfeld_factor_at_300_K": 18.0, "coefficient_at_300_K_cm³_per_s": 5.4e-07, "cross_section_cm²": {"150 K": 1.3e-13, "450 K": 5.1e-14}, "its_activation_energy_near_300_K_eV": -0.02}}, "agreement_between_methods": {"the_level_lies": {"in the gap's lower half": "HSE06, DD-r²SCAN, HISS and r²SCAN"}, "the_lower_barrier_on_the_curves_is": {"the hole's": "HSE06, DD-r²SCAN, HISS and r²SCAN"}, "the_electron's_capture_is": {"inverted": "HSE06, DD-r²SCAN, HISS and r²SCAN"}, "the_hole's_capture_is": {"inverted": "HSE06, DD-r²SCAN and HISS", "not inverted": "r²SCAN"}, "range_of_λ_among_the_hybrids_as_percent_of_its_mean": 11}, "atoms_in_HSE06": {"orbital_that_takes_the_carrier": "By Löwdin's projections at x = 0.5 and one k-point, which can make like atoms differ, it has 44% on O2 (mostly p) and 31% on O1 (mostly p), and 2% on the half of the atoms that is furthest from the defect.", "bonds_and_near_distances_that_change_most_Å_from_-1_to_-2": ["O1–O2 2.00 → 2.30", "Zr2–O2 2.876 → 2.626", "Hf1–O1 2.338 → 2.096", "O2–Hf2 2.438 → 2.197", "Zr3–O1 3.084 → 2.866", "Zr2–O9 2.322 → 2.467", "Zr1–O8 2.235 → 2.335"], "columns": "atom | place at x = 0, in Å from the defect's middle | move to x = 1, in Å | moments at x = 0 and 1, in μB | Bader charges likewise", "nearest_atoms": ["O1 | 0.00 0.00 0.00 | -0.16 0.19 0.19 | 0.36 0.00 | -1.10 -1.31", "O2 | 0.19 -0.89 -1.78 | 0.22 0.01 0.03 | 0.51 0.00 | -1.00 -1.34", "Zr1 | -0.70 -1.94 -0.18 | 0.05 0.14 -0.01 | 0.00 0.00 | 2.73 2.72", "Zr2 | 1.96 0.71 -0.17 | -0.13 -0.06 0.01 | 0.00 0.00 | 2.72 2.71", "Hf1 | -0.32 0.67 2.22 | -0.01 0.01 0.01 | 0.03 0.00 | 2.78 2.76", "O3 | 1.56 -0.19 1.83 | 0.01 -0.02 0.01 | 0.02 0.00 | -1.36 -1.37", "O4 | -1.26 -1.09 1.77 | 0.01 -0.04 0.07 | 0.01 0.00 | -1.36 -1.36", "O5 | 0.76 2.19 1.02 | 0.01 0.07 0.02 | 0.01 0.00 | -1.38 -1.38", "O6 | 0.90 1.92 -1.59 | -0.01 0.01 0.01 | 0.00 0.00 | -1.40 -1.40", "O7 | -1.95 1.69 0.98 | -0.06 0.06 0.01 | 0.00 0.00 | -1.39 -1.38", "Zr3 | -0.69 2.99 -0.30 | -0.01 -0.03 0.01 | 0.00 0.00 | 2.74 2.74", "Hf2 | 2.16 -1.93 -2.76 | -0.04 0.05 0.06 | 0.01 0.00 | 2.79 2.79", "O8 | -1.95 -3.37 1.00 | 0.01 0.02 -0.01 | 0.00 0.00 | -1.39 -1.39", "O9 | 3.54 1.69 -1.56 | 0.00 0.01 -0.03 | 0.00 0.00 | -1.39 -1.39"]}, "curves_in_HSE06": {"columns": "x | Q in u½Å | the cell's energy in eV above its own minimum, of O_i(-1) | of O_i(-2). Brackets mark a point that the curve leaves out, as one charge's electrons are changing their state there or before it, and a dash one that wasn't obtained.", "points": ["-1.44 | -4.90 | 2.586 | (7.189)", "-1.05 | -3.58 | 1.396 | (5.682)", "-0.69 | -2.34 | 0.600 | 4.104", "-0.34 | -1.14 | 0.142 | 2.686", "0.00 | 0.00 | 0.000 | 1.564", "0.25 | 0.85 | 0.078 | 0.904", "0.50 | 1.70 | 0.309 | 0.413", "0.75 | 2.55 | 0.684 | 0.106", "1.00 | 3.40 | 1.176 | 0.000", "1.29 | 4.38 | (1.703) | 0.152", "1.57 | 5.34 | – | 0.614", "1.85 | 6.29 | – | 1.416", "2.13 | 7.25 | – | 2.619"]}, "host_crystal": {"primitive_cell_Å": ["0.0000 5.0511 0.0000", "-0.0077 0.0000 5.0781", "5.2654 0.0000 -0.0080"], "supercell_matrix": [[-2, 1, -1], [1, -2, -1], [-1, -2, 1]], "nearest_image_Å": 12.5, "means_over_directions_in_r²SCAN": {"optical_permittivity": 4.88, "static_permittivity": 23.6, "mean_longitudinal_optical_phonon_meV": 83}, "masses_of_one_band_and_valley_in_HSE06": {"electron": {"density_of_states": 1.8, "harmonic_mean": 1.8}, "hole": {"density_of_states": 2.5, "harmonic_mean": 1.7}}}, "notes_on_the_results": {"notes_with_values_in_HSE06_unless_they_name_another_method": ["O_i(-1) is never the lowest charge (a negative U), by at least 0.57 eV: 0 and -2 are equal at 2.32 eV from the valence band's edge."]}, "run_times": ["HSE06 relaxation and search for lower electronic states in our DFT code, 3 runs (145 atoms): 33 to 36 s each on one H200.", "HSE06 in our DFT code: both charges' relaxations, the points of both curves, and the searches for lower electronic states (145 atoms): 192 s on one H100.", "HSE06 relaxation of the perfect supercell, and band edges in the primitive cell, in our DFT code (144 atoms): 24 s on one H200.", "HSE06 electron–phonon couplings with the band edges in our DFT code (145 atoms): 137 s on one H100.", "DD-r²SCAN in our DFT code: both charges' relaxations, the points of both curves, and the searches for lower electronic states (145 atoms): 238 s on one H100.", "DD-r²SCAN relaxation of the perfect supercell, and band edges in the primitive cell, in our DFT code (144 atoms): 24 s on one H200.", "HISS in our DFT code: both charges' relaxations, the points of both curves, and the searches for lower electronic states (145 atoms): 245 s on one H100.", "HISS relaxation of the perfect supercell, and band edges in the primitive cell, in our DFT code (144 atoms): 34 s on one H200.", "r²SCAN in our DFT code: both charges' relaxations, the points of both curves, and the searches for lower electronic states (145 atoms): 836 s on 32 vCPUs (Intel Xeon 6975P-C).", "r²SCAN relaxation of the perfect supercell, and band edges in the primitive cell, in our DFT code (144 atoms): 17 s on 32 vCPUs (AMD EPYC)."]}